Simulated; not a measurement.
{"formula": "La2Zn4GaGe3", "space_group": "P-4m2", "property": "orbital make-up of the electronic states", "method": {"name": "r²SCAN, with Löwdin's projections of the states", "program": "our DFT code", "known_error": "In our tests on 61 crystals, our DFT code and VASP agreed within 0.05 eV on a centre and 1 point on a share nine times in ten, but another choice of orbitals often changes a share by 10 to 60% of itself, and typically moves a centre by 0.1 eV, or by 0.3 for an early metal's d and 0.7 for a metal's p."}, "notes": ["Our DFT code projects the states on free atoms' orbitals, made orthogonal by Löwdin's method, and our own script averages over energy, so counts and shares are approximate.", "A shell's centre is the mean energy of the middle 80% of its filled states, over all its element's atoms, and its marks are the means around their 10% and 90% points. Its count includes its share of the bonds, so a formally empty shell has one too.", "In our tests against measurement (in arXiv:1505.05245 and arXiv:2007.11150), r²SCAN put the d states of Zn and Cd 1.6 to 3.2 eV too high.", "Energies are from the Fermi level, and states are counted down to −12 eV, or −17 for La 5d, Zn 3d, Ga 4s, Ga 4p, Ge 4s and Ge 4p. A shell may have gaps between its marks, so its centre is a mean and needn't be a level. Weight in a distant band can pull a mark far out, and the centre too.", "Densities of states are of both spins, and are converged to about 5%, except beside narrow peaks and in dips. Those at the Fermi level are averaged over about 0.1 eV, so beside a steep edge they take in its tail.", "The rest of the states lies in shells that aren't named, such as most elements' outer s, or in no orbital, as between the atoms. Most metals' empty p shells aren't projected on, so their neighbours' counts and shares take in part of that weight.", "The d shell of La is wide enough to take in part of the neighbours' states, so its weight in the filled states and at the Fermi level can be too high.", "The f shell of La is empty in the free atom, so its count is mixed in from other states, and its weight in the filled states and at the Fermi level depends much on the projection."], "values": {"filled_shells": {"La 5d": {"electrons_per_atom": 2.3, "centre_eV": -3.22, "lower_mark_eV": -8.6, "upper_mark_eV": -0.8}, "La 4f": {"electrons_per_atom": 0.2, "centre_eV": -1.78, "lower_mark_eV": -5.5, "upper_mark_eV": -0.2}, "Zn 3d": {"electrons_per_atom": 9.9, "centre_eV": -8.17, "lower_mark_eV": -8.4, "upper_mark_eV": -7.8}, "Ga 4s": {"electrons_per_atom": 1.4, "centre_eV": -6.53, "lower_mark_eV": -9.8, "upper_mark_eV": -2.2}, "Ga 4p": {"electrons_per_atom": 2.5, "centre_eV": -3.33, "lower_mark_eV": -8.8, "upper_mark_eV": -0.8}, "Ge 4s": {"electrons_per_atom": 1.5, "centre_eV": -9.2, "lower_mark_eV": -10.9, "upper_mark_eV": -4.1}, "Ge 4p": {"electrons_per_atom": 3.5, "centre_eV": -3.42, "lower_mark_eV": -7.0, "upper_mark_eV": -1.3}}, "states_at_the_fermi_level_per_eV_per_atom": 0.18, "mean_states_per_eV_per_atom_in_ranges_from_the_fermi_level": {"−1.5 to 0 eV": 0.25, "−0.3 to 0 eV": 0.25, "0 to 0.3 eV": 0.23, "0 to 1.5 eV": 0.7}, "shares_at_the_fermi_level_percent": {"La 5d": 34, "Ge 4p": 18, "Ga 4p": 14, "La 4f": 9, "Ge 4s": 5, "Ga 4s": 2, "Zn 3d": 1, "the rest": 17}, "states_at_the_fermi_level_per_eV_per_atom_of_its_element": {"La 5d": 0.3, "La 4f": 0.081, "Zn 3d": 0.006, "Ga 4s": 0.039, "Ga 4p": 0.24, "Ge 4s": 0.03, "Ge 4p": 0.11}}, "structure": {"cell": {"a": 4.376, "c": 10.272}, "sites": [["La", "2g", 0, 0.5, 0.2542], ["Zn", "1a", 0, 0, 0], ["Zn", "1b", 0.5, 0.5, 0], ["Zn", "2g", 0, 0.5, 0.627], ["Ga", "1c", 0.5, 0.5, 0.5], ["Ge", "1d", 0, 0, 0.5], ["Ge", "2g", 0, 0.5, 0.8657]], "relaxed_in": "r²SCAN", "starting_structure": "a calculated one from the Alexandria database"}, "ground_state": {"method": "r²SCAN", "program": "our DFT code", "energy_above_hull_meV_per_atom": 15, "magnetic_order": "none"}, "notes_on_the_results": {"notes": ["Within 1.5 eV of the Fermi level the density of states, per eV and atom and averaged over about 0.1 eV, is highest (1.93) at the upper end of that range. Within 1.5 eV of the Fermi level it is lowest (0.079) at −0.50 eV."]}, "run_times": {"this_property": ["Our DFT code, r²SCAN single point with density of states (10 atoms, 256 k-points, 1,575-point k-mesh for the density of states): 31 s on 16 vCPUs (AMD EPYC)."]}}